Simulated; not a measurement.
{"formula": "GaSe", "space_group": "P6_3mc", "property": "point defect", "of": {"defect": "F on Se's site", "site": ["Se", "2a", 0, 0, 0.3612]}, "method": {"name": "DD-RSH-CAM supercell at one k-point, with the atoms held where r²SCAN+rVV10 left them after a search in PBEsol, and corrected for its size", "program": "VASP 6.6.1, with our DFT code for the band gap and the permittivities, and pydefect 0.10.1 for the correction", "known_error": "Seventeen donors' levels were 0.19 eV from measured ones on average, but the six deeper than 0.1 eV were 0.4 off and the worst 1.7."}, "notes": ["The exact exchange is cut off at 9.5 Å, the radius of a sphere of the supercell's volume, but the nearest images lie only 11.3 Å apart. A bond's or an ion's electrons spread over an Å or two, so they partly exchange with their own copies, which lowers the valence band, and can put a level in DD-RSH-CAM too high in the gap by perhaps 0.2 eV.", "The remaining notes are on the crystal's structure and ground state.", "The gap in r²SCAN+rVV10 is typically 20 to 30% too narrow, by our tests."], "caution": "Some of these results are doubtful; see the notes after them.", "structure": {"cell": {"a": 3.755, "c": 32.175}, "sites": [["Ga", "2a", 0, 0, 0], ["Ga", "2a", 0, 0, 0.0756], ["Ga", "2b", "1/3", "2/3", 0.2496], ["Ga", "2b", "1/3", "2/3", 0.3252], ["Se", "2a", 0, 0, 0.2137], ["Se", "2a", 0, 0, 0.3612], ["Se", "2b", "1/3", "2/3", 0.464], ["Se", "2b", "1/3", "2/3", 0.6116]], "relaxed_in": "r²SCAN+rVV10", "starting_structure": "a measured one from the Crystallography Open Database"}, "values": {"stable_charges": null, "transition_levels": null}, "ground_state": {"method": "r²SCAN+rVV10", "program": "our DFT code", "energy_above_hull_meV_per_atom": 0, "magnetic_order": "none"}, "notes_on_the_results": {"notes": ["Charges from +1 to −1 were calculated, in a supercell of 144 atoms whose images lie 11.3 Å apart. There, at one mean-value k-point, away from Γ, VASP relaxed twelve defect structures with PBEsol, and then, with r²SCAN+rVV10, the best at each charge that the defect held. A relaxation stops, often at its first step in the second functional, once it is predicted to gain under 4 meV more in the first or 8 meV in the second, and that gain is counted. One that runs out of steps may have up to 50 meV left. The size correction (after Kumagai and Oba) uses a static permittivity taken as 6.0 to 10.3 by axis. In our DFT code's perturbation theory with r²SCAN a polar vibration is too near zero in frequency to fix the permittivity, and that vibration is taken as real and very soft. Of three sites it is on the one that is lowest at a charge of +1, by 0.00 and 0.00 eV in PBEsol. Its other charges were started only there, and on another site its levels may differ. Of the four sites that Se has, only three were calculated.", "VASP then ran DD-RSH-CAM on three of the defect's structures and on the perfect cell, with the atoms held. Those are the states that were stable in r²SCAN or might become so, and the hybrid hasn't tested any other charge. The valence-band top is the perfect cell's highest level, moved by r²SCAN's step from its k-point to the true top, and the gap of 2.2 eV is DD-RSH-CAM's by our DFT code. DD-RSH-CAM's share of exact exchange falls from 100% at short range to 15% at long range, which is the inverse of the crystal's electronic permittivity, and is half way between at 0.4 Å.", "Its levels in DD-RSH-CAM aren't settled, since the exact exchange reaches too far for a supercell of this shape.", "Counting from the valence-band top, the study from r²SCAN+rVV10's energies, in HSE06's gap of 1.9 eV, has (+1/0) at 0.71 eV; (0/−1) at 0.85 eV. That puts (+1/0) 1.15 eV and (0/−1) 1.01 eV below HSE06's conduction-band bottom.", "These further numbers aren't settled. By DD-RSH-CAM's own states, at +1, 0 and −1, (+1/0) lies 1.04 eV above the valence-band top, and (0/−1) lies 0.94 eV below the conduction-band bottom."]}, "run_times": {"this_property": ["Our DFT code, r²SCAN DFPT permittivity and Born charges with their ground state (16 atoms, 64 k-points, 288-point k-mesh for the density and further k-points of its own for the field's response): 2.4 min on 16 vCPUs (AMD EPYC).", "Our DFT code, RPA@r²SCAN dielectric matrix at one q-point with its ground state (16 atoms, 4 k-points, 1,639 empty bands, 150 eV screening cutoff): 2.0 min on 16 vCPUs (Intel Xeon).", "Our DFT code, DD-RSH-CAM single point (16 atoms, 49 k-points): 1.8 min on 16 vCPUs (Intel Xeon).", "Our DFT code, DD-RSH-CAM's screened stand-in single point with band energies (16 atoms, 49 k-points, bands at 3 k-points): 2.8 min on 16 vCPUs (Intel Xeon).", "Our DFT code, r²SCAN single point, 2 runs (16 atoms): 11 s (36 k-points) and 18 s (200 k-points) on 4 vCPUs (AMD EPYC).", "Our DFT code, r²SCAN single point with band energies, 2 runs (16 atoms, 36 k-points): 21 s (bands at 42 k-points) and 29 s (bands at 3 k-points) on 4 vCPUs.", "Our DFT code, HSE06 single point with band energies (16 atoms, 49 k-points, bands at 3 k-points): 3.7 min on 16 vCPUs (Intel Xeon).", "Our DFT code, r²SCAN single point with band energies (16 atoms, 64 k-points, bands at 4 k-points): 18 s on 4 vCPUs (Intel Xeon 6975P-C).", "Our DFT code, r²SCAN DFPT Γ-point phonons, permittivity and Born charges with their ground state (16 atoms, 64 k-points, 288-point k-mesh for the density and further k-points of its own for the field's response): 3.0 min on 16 vCPUs (AMD EPYC).", "pydefect, finite-size charge corrections, 13 runs: 2 to 5 s each on 4 vCPUs (Intel Xeon), summing to 46 s.", "Its runs, timed or not, include those on the perfect crystal, and the semilocal search for the defect's structures."]}}